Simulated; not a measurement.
{"step": "Mo(acac)2* + O* → Mo(CH3C(O)CC(CH3)O)(acac)* + OH*", "abbreviations": {"acac": "acetylacetonate, C5H7O2"}, "face": "Mo(110)", "about": "Part of a network of reactions for the thermal atomic layer deposition of Mo on itself. The slab was cut from the crystal at rev-vdW-DF2's lattice (a = 3.149 Å), and is 6.7 Å thick, with its lowest 50% of atoms held. In rev-vdW-DF2's tests of this slab with Cl, CO and an adatom, a finer k-mesh than the energies' moved an energy of adsorption by up to 0.03 eV (1.5%), a wider cell (where the site was the same) by 0.02 eV (0.8%), and more held layers by 0.02 eV (0.9%), where the percentages are of those energies' mean size. ", "method": "Plane-wave PAW DFT in our DFT code. rev-vdW-DF2 made the structures and vibrations, from starts that learned potentials proposed, and r²SCAN+rVV10, optB88-vdW and RPBE are single points on those structures. optB88-vdW is close kin to rev-vdW-DF2, so their agreement shows little, and RPBE has no dispersion, so it binds large fragments too weakly. A star marks what is adsorbed. Each fragment is alone in its cell on a clean face, where a film that grows is crowded and rough. Energies are electronic, with no zero-point energy unless they say so. The slab is Mo100, with its lowest 50 atoms held, in a cell of 1.75 nm² by 25 Å, with a dipole correction. Its k-mesh is 2×2 shifted for structures and 3×3 for energies, which are extrapolated from a Gaussian smearing of 0.2 eV. Each energy had a search for lower electronic states. rev-vdW-DF2's also tested for a magnet, and the other methods have spin only where it found one. Wavenumbers are with the slab held still, so by the reduced mass the stretch of a bond to one of its atoms is too low, by up to about half where that atom is much the lighter. Reactants and products are each at their lowest found, and apart, from runs that aren't among those timed here. Atoms count as bonded within 1.22 times the sum of their covalent radii plus 0.1 Å, and hollows of different stacking aren't told apart.", "search": "The learned potential PET-MAD began 18 scans and 40 guesses with the bonds half made, and refined the lowest, which it also tried at 24 other places. Another learned potential climbed from 32 copies of the lowest tops. DFT tried 4 of the lowest paths, and a lower one may exist. Moves between sites and conformers are taken to be faster than the step. One calculator jumped between all these structures, which is the likely cause of any warning on its trajectory's energy.", "known_errors": ["Against 15 barriers of small molecules on Ru, Rh, Ir and NiAl, derived from measurements (three are those of functionals that match molecular beams, one of them RPBE), the mean absolute error was 0.41 eV (46% of the mean size) in rev-vdW-DF2, 0.50 (55%) in r²SCAN+rVV10, 0.35 (39%) in optB88-vdW and 0.16 (18%) in RPBE. On average rev-vdW-DF2 put the 7 from the gas 0.56 eV (77%) too low, the 5 splittings on the surface 0.29 eV (31%) too low and the 3 recombinations 0.28 eV (22%) too high. In rev-vdW-DF2, 29 differences between them of over 0.2 eV (0.87 on average) were 58% off, and 86% had the right sign. So rev-vdW-DF2 missed our pass mark (0.2 eV and 25%, with differences under 50% off and 85% right in sign). RPBE met it. Trends between faces are barely tested. No measured case had a halogen, a precursor or a large ligand, or was on Mo or a silicide.", "In all 26 whole reactions that were checked against tabulated enthalpies (of metal halides, carbonyls and RuO₄), all four methods put the way from the gaseous precursor to the film too far uphill, by a mean 1.6 to 1.9 eV a molecule (47% to 57% of the mean size). Their spread doesn't show this error, and how it's shared among the steps is unknown.", "A random 162 steps were searched again on PET-MAD alone, about three times as hard and from another seed. In rev-vdW-DF2 its top was over 0.1 eV lower (about 14% of a typical barrier) in 24, and that much higher in 11. Only 10 of the lower ones were converged saddles that lead to the products, and those were at most 0.5 eV lower.", "As a test of the program alone, VASP made r²SCAN+rVV10 single points on the same structures for 1099 steps of smaller fragments without spin. Its barriers differed from our DFT code's by a mean 0.004 eV (0.6% of their mean size), and by at most 0.03."], "outcome": "The top is a saddle that was converged on DFT's forces, with a negative curvature along its mode. DFT relaxations from its two sides gave the structures before and after it. Those could stop at 0.05 eV/Å, so either may be a shelf and no true minimum.", "top_above_the_reactants_eV": {"rev-vdW-DF2": 1.66, "r²SCAN+rVV10": 1.71, "optB88-vdW": 1.7, "RPBE": 1.73, "range": "0.07 eV, 4% of their mean size (0.05 eV without RPBE)"}, "reaction_energy_eV": {"rev-vdW-DF2": 0.52, "r²SCAN+rVV10": 0.57, "optB88-vdW": 0.5, "RPBE": 0.33, "range": "0.24 eV, 50% of their mean size (0.07 eV without RPBE)", "signs": "agree"}, "rates": {"about": "By transition-state theory, at kT/h over the highest in free energy of the top and the two sides, with no tunnelling, diffusion or count of equivalent paths. Where two fragments meet, a constant is per site, and is to be multiplied by both coverages. The adsorbate's atoms vibrate harmonically on a rigid slab, with imaginary modes and those under 50 cm⁻¹ raised to that, which understates the entropy of what is loosely bound.", "°C": [200, 300, 400], "forward": {"rev-vdW-DF2_zero_point_change_to_the_top_eV": -0.12, "rev-vdW-DF2_prefactor_over_the_top_at_300_°C_per_s": "1.4e+12", "log10_rate_constant_per_s": {"rev-vdW-DF2": [-4.3, -1.4, 0.6], "r²SCAN+rVV10": [-4.8, -1.9, 0.2], "optB88-vdW": [-4.8, -1.8, 0.3], "RPBE": [-5.0, -2.0, 0.1], "range": [0.7, 0.6, 0.5], "range_without_RPBE": [0.5, 0.5, 0.4]}}, "backward": {"rev-vdW-DF2_zero_point_change_to_the_top_eV": -0.17, "rev-vdW-DF2_prefactor_over_the_top_at_300_°C_per_s": "2.0e+12", "log10_rate_constant_per_s": {"rev-vdW-DF2": [1.9, 3.7, 5.0], "r²SCAN+rVV10": [1.9, 3.7, 5.0], "optB88-vdW": [1.3, 3.2, 4.5], "RPBE": [-0.8, 1.5, 3.1], "range": [2.7, 2.2, 1.9], "range_without_RPBE": [0.6, 0.5, 0.5]}}}, "in_rev-vdW-DF2": {"apart": {"Mo(acac)2*": "Mo to 4 Mo; C to 1 Mo (×6); H to 1 Mo (×4); C to 3 Mo (×2); O to 1 Mo (×4)", "O*": "O to 3 Mo", "Mo(CH3C(O)CC(CH3)O)(acac)*": "Mo to 4 Mo; C to 1 Mo (×5); H to 1 Mo; C to 2 Mo (×2); O to 1 Mo (×3); O to 2 Mo", "OH*": "O to 3 Mo"}, "along_the_path": {"before": {"eV_against_the_top_on_the_structures_mesh": -1.5, "parting_C22–H23_Å": 1.09, "forming_H23–O30_Å": 2.25, "bonded": "Mo to 4 Mo; C to 1 Mo (×6); H to 1 Mo (×2); C to 3 Mo; O to 1 Mo (×4); O to 3 Mo"}, "top": {"eV_against_the_top_on_the_structures_mesh": 0.0, "parting_C22–H23_Å": 1.63, "forming_H23–O30_Å": 1.1, "bonded": "Mo to 4 Mo; C to 1 Mo (×7); H to 1 Mo (×3); C to 3 Mo (×2); O to 1 Mo (×4); O to 2 Mo"}, "after": {"eV_against_the_top_on_the_structures_mesh": -0.04, "parting_C22–H23_Å": 2.0, "forming_H23–O30_Å": 1.01, "bonded": "Mo to 4 Mo; C to 1 Mo (×7); H to 1 Mo (×3); C to 3 Mo (×2); O to 1 Mo (×4); O to 2 Mo"}}, "at_the_top": {"bonds_to_the_slab_Å": {"Mo1–Mo(s)": [2.55, 2.56, 2.94, 2.94], "C2–Mo(s)": [2.65], "H5–Mo(s)": [2.06], "C6–Mo(s)": [2.58, 2.59, 2.67], "O7–Mo(s)": [2.14], "C8–Mo(s)": [2.27], "C10–Mo(s)": [2.48], "O15–Mo(s)": [2.14], "C16–Mo(s)": [2.68], "H19–Mo(s)": [2.1], "C20–Mo(s)": [2.52], "O21–Mo(s)": [2.17], "C22–Mo(s)": [2.17], "C24–Mo(s)": [2.55, 2.67, 2.67], "C25–Mo(s)": [2.66], "H26–Mo(s)": [2.09], "O29–Mo(s)": [2.16], "O30–Mo(s)": [2.08, 2.1]}, "own_bonds_Å": {"C2–H5": 1.15, "C2–C6": 1.51, "Mo1–O7": 2.1, "C6–O7": 1.41, "C6–C8": 1.46, "C8–C10": 1.43, "C10–C11": 1.5, "Mo1–O15": 2.09, "C10–O15": 1.39, "C16–H19": 1.14, "C16–C20": 1.5, "Mo1–O21": 2.07, "C20–O21": 1.4, "C20–C22": 1.41, "C22–C24": 1.43, "C24–C25": 1.51, "C25–H26": 1.14, "Mo1–O29": 2.09, "C24–O29": 1.42}, "bader_charge_e": -3.07, "bader_charges_e": {"Mo1": 1.17, "C2": -0.02, "C6": 0.28, "O7": -1.09, "C8": -0.17, "C10": 0.34, "C11": -0.01, "O15": -1.11, "C16": -0.04, "C20": 0.32, "O21": -1.1, "C22": -0.35, "C24": 0.25, "C25": -0.03, "O29": -1.08, "O30": -1.16}, "work_function_eV": {"clean": 4.84, "with_it": 3.84}, "d_band_centre_of_the_bonded_atoms_when_clean_eV": -0.2, "largest_move_of_a_slab_atom_Å": 0.15, "wavenumbers_cm-1": "387i 65 98 107 125 137 173 181 191 204 207 212 230 241 247 258 262 267 271 277 287 299 305 314 320 354 357 374 386 418 427 441 457 489 534 540 551 566 615 622 675 737 795 799 824 842 920 933 966 969 989 1000 1011 1036 1040 1043 1083 1131 1176 1181 1189 1237 1293 1307 1307 1330 1362 1366 1366 1381 1382 1409 1412 1474 1496 1498 1506 2375 2431 2431 2581 2924 2933 2945 2962 3030 3040 3048 3054 3064", "structure_Å": "Mo1 0.00 0.00 1.97; C2 4.20 -1.34 2.71; H3 4.88 -0.80 3.38; H4 3.69 -2.15 3.24; H5 4.91 -1.92 2.01; C6 3.17 -0.41 2.10; O7 1.87 -0.94 2.19; C8 3.38 1.00 2.36; H9 4.30 1.27 2.88; C10 2.43 2.05 2.16; C11 2.70 3.40 2.76; H12 2.34 4.27 2.13; H13 2.11 3.52 3.68; H14 3.77 3.55 2.97; O15 1.06 1.80 2.10; C16 -2.58 -3.50 2.66; H17 -1.97 -3.66 3.56; H18 -3.63 -3.70 2.88; H19 -2.16 -4.33 1.99; C20 -2.35 -2.10 2.17; O21 -0.99 -1.81 2.14; C22 -3.37 -1.13 2.27; H23 -4.79 -1.88 2.08; C24 -3.17 0.28 2.12; C25 -4.22 1.19 2.71; H26 -4.64 2.03 2.05; H27 -5.07 0.61 3.10; H28 -3.76 1.79 3.52; O29 -1.88 0.88 2.19; O30 -5.64 -2.39 1.59; Mo(s) -0.88 -1.38 0.02; Mo(s) -1.81 1.33 0.08; Mo(s) 1.84 -1.31 0.08; Mo(s) 0.91 1.39 0.01; Mo(s) 4.54 -1.28 0.08; Mo(s) 3.66 1.32 0.13; Mo(s) -2.69 -3.90 0.01; Mo(s) -3.54 -1.25 0.12; Mo(s) -4.54 1.32 0.08; Mo(s) -6.43 -1.25 0.04; Mo(s) -5.45 -3.85 0.09"}}, "notes": ["Whatever has over nine atoms other than H is in a wider cell than the rest. Each energy is taken against its own cell's clean slab."], "run_times": ["a search for a fragment's poses with the learned potential PET-MAD (129 atoms): 1,182 s on 16 vCPUs (AMD EPYC).", "a search for a step's saddles with the learned potential PET-MAD (130 atoms): 1,525 s on 16 vCPUs (AMD EPYC).", "rev-vdW-DF2 search for a saddle and its ends in our DFT code, with the learned potential PET-MAD choosing the steps, 2 runs (130 atoms): 1,548 to 1,942 s each on 16 vCPUs (AMD EPYC).", "rev-vdW-DF2 relaxation of a slab in our DFT code (100 atoms): 112 s on 16 vCPUs (AMD EPYC).", "rev-vdW-DF2 single point on a slab in our DFT code, with a search for lower electronic states, 2 runs (100 atoms): 64 to 610 s each on 16 vCPUs (AMD EPYC).", "r²SCAN+rVV10 single point on a slab in our DFT code, with a search for lower electronic states, 2 runs (100 to 130 atoms): 253 to 312 s each on 16 vCPUs (AMD EPYC).", "optB88-vdW single point on a slab in our DFT code, with a search for lower electronic states, 2 runs (100 to 130 atoms): 78 to 126 s each on 16 vCPUs (AMD EPYC).", "RPBE single point on a slab in our DFT code, with a search for lower electronic states, 2 runs (100 to 130 atoms): 63 to 93 s each on 16 vCPUs (AMD EPYC).", "searches for saddles and their ends with a learned potential, and not DFT (130 atoms): 18 s on one shared H100.", "a run of our DFT code that needed more memory (130 atoms): 1,127 s on 16 vCPUs (Intel Xeon).", "rev-vdW-DF2 single point on a slab in our DFT code, with a search for lower electronic states (130 atoms): 498 s on 32 vCPUs (Intel Xeon).", "rev-vdW-DF2 force constants of an adsorbate by finite differences in our DFT code, 5 runs (130 atoms): 1,277 to 2,892 s each on 16 vCPUs (AMD EPYC, Intel Xeon)."]}